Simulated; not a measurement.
{"formula": "CoNi8Cu2", "space_group": "C2/m", "property": "plasma frequency and Fermi velocity", "method": {"name": "r²SCAN", "program": "The DFT code and BoltzTraP2 26.3.1", "known_error": "In our tests on 28 metals, its plasma frequencies missed the measured ones by 13% in the median and were mostly too high, most of all in the magnets Fe and FeSn, at 1.7 and 2.6 times the measured."}, "notes": ["BoltzTraP2 interpolated the bands from 10280 irreducible k-points. The sums over the Fermi surface are at 300 K, without spin–orbit coupling. The plasma frequency is Drude's, unscreened. All electrons are taken to have one mean free path λ, which isn't calculated. Correlations that make electrons heavier are left out.", "These are the figures of the magnetic order that is given, and can change much with that order.", "The remaining notes are on the crystal's structure and ground state.", "r²SCAN puts the magnetic metals Cr, Fe and Co too low in energy beside many of their compounds, so one that has been made can seem unstable, most of all where that element is among its competing phases.", "r²SCAN can give a metal moments that are too large, or that the real one lacks, and can choose the wrong order."], "structure": {"cell": {"a": 12.585, "b": 3.516, "c": 5.5, "beta": 104.9}, "sites": [["Co", "2a", 0, 0, 0], ["Ni", "4i", 0.0884, 0, 0.4494], ["Ni", "4i", 0.1808, 0, 0.9092], ["Ni", "4i", 0.3657, 0, 0.8252], ["Ni", "4i", 0.4565, 0, 0.2726], ["Cu", "4i", 0.2738, 0, 0.3647]], "relaxed_in": "r²SCAN", "starting_structure": "a calculated one from the Alexandria database"}, "values": {"plasma_frequency_eV": 5.61, "rms_fermi_velocity_1e5_m_per_s": 3.83, "resistivity_times_mean_free_path_1e-16_ohm_m2": 9.23, "lowest_plasma_frequency_eV": 5.53, "highest_plasma_frequency_eV": 5.77, "resistivity_times_mean_free_path_along_best_axis_1e-16_ohm_m2": 8.85, "resistivity_times_mean_free_path_along_worst_axis_1e-16_ohm_m2": 9.52, "spin_polarisation_of_current_percent": 75}, "ground_state": {"method": "r²SCAN", "program": "dft", "energy_above_hull_meV_per_atom": 34, "magnetic_order": "ferromagnetic"}, "notes_on_the_results": {"notes": ["The plasma frequency is 5.77 eV at 3° from a and 5.53 across that direction, with a root mean square of 5.61.", "The resistivity times λ is 8.85 × 10⁻¹⁶ Ω m² at 17° from the normal to the bc plane, 9.33 along b and 9.52 at 17° from c, with a harmonic mean of 9.23.", "The mean plasma frequency is 5.25 eV for the majority spin and 1.99 eV for the minority spin, which add in squares. In these sums the two spins have 0.15 and 0.73 states per eV and atom, with root-mean-square velocities of 8.76 and 1.48 × 10⁵ m/s. With one relaxation time, the current's spin polarisation is 75%, in favour of the majority spin."]}, "run_times": {"this_property": ["r²SCAN single point with band energies, 53 runs (11 atoms, 800 k-points, spin-polarised): from 45 s (bands at 241 k-points) to 2.6 min (bands at 343 k-points) on 16 vCPUs (Intel Xeon), summing to 67 min.", "BoltzTraP2, band interpolation and Boltzmann transport, 3 runs (11 atoms, 21 bands): from 42 s (482 irreducible k-points) to 52 s (1,318 irreducible k-points) on 4 vCPUs (AMD EPYC), summing to 2.3 min.", "BoltzTraP2, band interpolation and Boltzmann transport, 2 runs (11 atoms, 21 bands): 77 s (3,946 irreducible k-points) and 5.5 min (10,280 irreducible k-points) on 32 vCPUs (AMD EPYC).", "Together these used 22 vCPU-hours."]}}